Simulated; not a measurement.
{"formula": "EuCo2Ga3", "space_group": "Cmcm", "property": "Bader charges", "method": {"name": "r²SCAN, with Bader's analysis of the density", "program": "our DFT code", "known_error": "In our tests on over 100 crystals, our DFT code's and VASP's mean charges of an element differed by 0.01 e in the median, and by about 0.3 e at most, in perchlorates, where our DFT code's match a calculation with all the electrons."}, "notes": ["Sites are numbered by element in the order of the structure's list, and are given only where an element's atoms differ by 0.05 e or more.", "A Bader charge is not an oxidation state: in a salt it's usually smaller, and in an alloy it also counts how the atoms share the space.", "Our own script averages the atoms' charges, and gives any maximum of the density on a bond between two like atoms of a non-metal or metalloid to those atoms.", "Electrons between the atoms, as in an electride, count as an atom's unless the density has a maximum there.", "The remaining notes are on the crystal's structure and ground state.", "r²SCAN puts Eu's filled 4f levels too high, which narrows the gap of a compound of divalent Eu or closes it, and its volume can be 5% too small. r²SCAN puts the magnetic metals Cr, Fe and Co too low in energy beside many of their compounds, so one that has been made can seem unstable, most of all where that element is among its competing phases.", "r²SCAN can give a metal moments that are too large, or that the real one lacks, and can choose the wrong order."], "values": {"mean_charges_e": {"Eu": 1.26, "Co": -0.32, "Ga": -0.21}, "charges_of_unlike_sites_e": {"Ga1": -0.12, "Ga2": -0.25}, "mean_basin_volumes_Å3": {"Eu": 20.3, "Co": 14.3, "Ga": 17.0}}, "structure": {"cell": {"a": 10.044, "b": 8.05, "c": 4.954}, "sites": [["Eu", "4c", 0, 0.1606, 0.25], ["Co", "8e", 0.2913, 0, 0], ["Ga", "4c", 0, 0.5614, 0.25], ["Ga", "8g", 0.1934, 0.7739, 0.25]], "relaxed_in": "r²SCAN", "starting_structure": "a measured one from the Crystallography Open Database"}, "ground_state": {"method": "r²SCAN", "program": "our DFT code", "energy_above_hull_meV_per_atom": 3, "magnetic_order": "antiferromagnetic"}, "run_times": {"this_property": ["Our DFT code, r²SCAN single point with Bader charges (24 atoms, 216 k-points, spin-polarised): 4.6 min on 16 vCPUs (AMD EPYC)."]}}